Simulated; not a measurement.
{"material": "amorphous SiO₂/largely crystalline HfO₂ with an oxide layer of 75% Th and 25% Sr", "family": "dipole layers between amorphous silica and largely crystalline hafnia", "design": {"dopant": "Sr", "codopant": "Th", "share": 75}, "added_cations_1e14_per_cm2": {"Sr": 1.81, "Th": 5.44}, "method": "Learned potentials made this structure. NEP89 quenched the two films, and PET-MAD relaxed them, and then, with every mass set to 25 u, melted the middle of the stack at 5000 K, held it at 3200 K for 4.5 ps, cooled it to 1400 K in 9 ps and then to 100 K, and relaxed it. r²SCAN at 500 eV (PAW, Γ point, dipole correction) then relaxed it for up to 12 steps, towards 0.12 eV/Å. Atoms tagged 0 stayed where the potentials put them, and those tagged 2 moved as one body. The undoped stacks' and crystalline oxides' values were calculated beforehand in the DFT code, with the same PAW files. A threshold shift is the vacuum step of a blank, which is the same stack with a layer of HfO₂, less this stack's.", "check_against_measurements": "This method missed its check: for six elements, differences between mean shifts were 0.32 V off, where 0.25 was allowed and predicting no change gives 0.44. That supports a large change's direction, and not its size. The other quantities are unchecked. Measured with Sr alone, in other stacks: the most negative of five caps of unknown dose (Kirsch et al., Applied Physics Letters, 2008), whose shifts were 0.25 to 0.6 V in size (Sivasubramani et al., VLSI Symposium 2007). No measured shift was compared for Th.", "limits": "There is no silicon channel, gate metal or fixed charge, and the layer was put at the interface by hand. The potentials have no explicit long-range electrostatics. PET-MAD's energies favour large dipoles more than r²SCAN's do, so it probably exaggerates differences between layers. The slab's free faces can set its gap. The melt's height is fixed by an assumed volume for each oxide, which the added thickness mostly repeats.", "note": "This is one small glass. Its step scatters from glass to glass by 0.6 to 1.2 V, depending on the layer, so only the mean of many is a prediction. A state's shares are as the DFT code divides it among the atoms, and another division would give other shares.", "zero_of_the_shifts": "The blank only adds HfO₂ to HfO₂, which should shift nothing, yet its vacuum step lies 0.26 ± 0.05 V from that of the stack with no layer, for an unknown cause. So the zero of these shifts is unsure by about that much, and those from the blank were mostly more negative than the measured ones.", "threshold_shift_of_all_cells_V": {"mean": -0.555, "standard_error": 0.072, "cells": 128, "mean_from_the_stack_with_no_layer": -0.291}, "r2SCAN": {"vacuum_step_hafnia_less_silica_eV": -1.052, "slab_gap_eV": 4.042, "highest_filled_state_shares": {"Si": 0.0, "O": 0.91, "Hf": 0.03, "Th": 0.06, "Sr": 0.0}, "lowest_empty_state_shares": {"Si": 0.0, "O": 0.4, "Hf": 0.6, "Th": 0.0, "Sr": 0.0}, "threshold_shift_V": -0.564, "largest_force_left_eV_per_angstrom": 0.086, "dopants": {"Sr": {"effective_coordination_number": 4.92, "oxygen_bond_angstrom": 2.526, "share_of_its_oxygens_on_Si": 0.67, "share_of_its_oxygens_on_Hf": 0.44}, "Th": {"effective_coordination_number": 5.7, "oxygen_bond_angstrom": 2.343, "share_of_its_oxygens_on_Si": 0.58, "share_of_its_oxygens_on_Hf": 0.39}}, "Si_O_Si_bridges": 39, "oxygens_on_one_Si": 18, "O_O_bonds": 0}, "structure_from_the_learned_potentials": {"cell_angstrom": [10.5, 10.5, 30.0], "elements": "Si O Si O O O O O O Si O O O O Si Si O Si O Si O O O O Si O Si Si O O Si O O Si Si Si O O O Si O Si O O O Si Si Si Si O O O O O O O O O O O Si Si O O Si O O Si O O O O Hf O O O O O O O O O O O Hf Hf Hf O Hf O O O O O Hf Hf O O Hf O Hf O O O Hf O O O O Hf Hf O O Hf O O O O Hf Hf O O Hf Hf O O Hf O O Hf O O O Hf Hf O O O Hf O Hf O Hf O O O O O Th O Th O O O Sr O Th Th Th O O Th Sr O O O", "tags": "1110101011001010111000011000011000001001101011011110011011100010000111001111212221121112122211122121222212112221222121112112111221111221122122221111111111111111111111", "positions_angstrom": [[2.305, 0.101, 13.65], [10.386, 0.608, 10.444], [5.205, 7.547, 13.015], [9.895, 1.526, 6.425], [5.085, 3.08, 15.731], [2.95, 8.216, 5.703], [7.749, 4.998, 12.955], [3.954, 6.67, 9.128], [9.264, 6.279, 11.412], [9.367, 3.142, 15.994], [7.539, 0.433, 5.657], [5.524, 9.154, 5.628], [9.913, 9.276, 12.358], [8.316, 4.594, 8.069], [4.665, 10.026, 11.821], [4.426, 3.384, 8.951], [3.204, 2.611, 12.682], [7.24, 4.422, 9.315], [1.607, 2.414, 10.7], [0.412, 2.685, 6.968], [1.203, 8.597, 7.614], [1.874, 0.763, 8.593], [1.94, 2.366, 6.552], [7.026, 5.729, 10.249], [7.662, 6.051, 11.732], [10.326, 4.081, 6.403], [7.068, 9.426, 6.098], [8.041, 10.284, 8.698], [0.317, 2.795, 8.597], [5.33, 6.92, 14.524], [1.633, 2.519, 12.367], [9.375, 7.399, 7.649], [2.1, 6.208, 7.197], [9.219, 7.242, 6.031], [4.06, 9.236, 6.358], [2.875, 1.327, 7.403], [9.191, 1.616, 15.611], [3.12, 4.274, 8.623], [8.546, 5.795, 5.706], [1.057, 4.908, 15.018], [5.306, 9.166, 13.022], [1.636, 7.568, 6.425], [3.74, 7.156, 12.42], [5.764, 4.244, 8.598], [5.244, 1.024, 11.823], [4.696, 2.551, 12.022], [8.265, 1.59, 6.534], [3.89, 8.322, 9.407], [9.621, 9.694, 10.862], [4.541, 3.088, 10.509], [4.866, 9.204, 10.413], [0.289, 7.352, 5.498], [3.415, 0.221, 6.359], [7.746, 3.528, 16.205], [2.467, 8.459, 10.167], [9.588, 9.929, 8.362], [8.196, 3.501, 10.262], [3.076, 10.194, 12.242], [8.067, 9.962, 10.299], [7.849, 1.303, 8.112], [10.303, 8.498, 8.412], [2.657, 5.803, 8.672], [1.431, 5.819, 9.805], [7.112, 9.356, 7.73], [8.732, 4.411, 6.525], [4.313, 8.902, 7.909], [8.168, 8.371, 5.497], [0.879, 1.521, 9.586], [1.124, 1.168, 13.148], [10.329, 8.397, 10.044], [4.19, 2.051, 8.048], [7.878, 3.098, 6.032], [3.336, 2.362, 16.172], [7.931, 9.85, 17.215], [4.288, 5.922, 20.851], [9.847, 8.706, 19.339], [0.787, 4.281, 24.502], [4.164, 3.188, 20.56], [4.288, 4.282, 24.502], [0.788, 9.53, 24.503], [9.54, 1.872, 22.493], [4.209, 0.702, 20.701], [2.188, 8.772, 19.155], [7.788, 9.529, 24.502], [7.981, 9.752, 19.281], [4.235, 4.54, 19.127], [4.044, 10.032, 18.791], [4.29, 9.53, 24.502], [2.701, 7.245, 20.371], [6.039, 9.847, 22.683], [6.037, 1.874, 22.493], [9.54, 9.847, 22.682], [6.909, 8.052, 18.635], [4.399, 0.976, 17.276], [0.927, 4.694, 18.33], [2.538, 8.38, 24.073], [4.285, 7.09, 24.44], [4.478, 8.452, 20.191], [9.539, 3.13, 24.075], [6.156, 0.358, 18.986], [4.289, 5.715, 22.972], [7.791, 4.281, 24.503], [7.791, 7.088, 24.443], [4.29, 1.84, 24.45], [9.426, 7.084, 20.42], [2.538, 4.599, 22.684], [9.964, 3.475, 17.492], [2.593, 5.864, 18.895], [9.54, 4.594, 22.68], [6.039, 3.13, 24.076], [9.54, 8.379, 24.074], [7.817, 0.74, 20.871], [0.789, 7.088, 24.447], [4.29, 0.468, 22.977], [2.533, 7.126, 22.489], [4.344, 8.692, 17.289], [0.79, 1.839, 24.448], [2.811, 3.466, 17.986], [6.107, 7.243, 20.334], [0.674, 10.049, 18.571], [2.54, 1.877, 22.495], [5.832, 3.179, 18.598], [9.585, 2.047, 20.39], [2.539, 3.132, 24.077], [0.789, 3.257, 19.969], [7.777, 8.43, 20.857], [2.446, 1.987, 20.358], [6.04, 4.598, 22.684], [6.04, 7.123, 22.491], [6.045, 1.959, 20.287], [7.762, 5.863, 20.72], [9.511, 0.788, 18.862], [7.939, 3.126, 20.014], [7.79, 0.465, 22.975], [0.788, 5.717, 22.973], [2.335, 0.795, 18.738], [6.586, 7.157, 12.241], [7.789, 1.838, 24.445], [0.79, 0.467, 22.976], [0.826, 6.405, 20.871], [7.791, 5.714, 22.973], [9.542, 7.123, 22.491], [6.039, 8.38, 24.073], [2.54, 9.851, 22.685], [1.296, 6.158, 13.975], [0.689, 9.552, 16.744], [1.652, 9.144, 14.002], [1.138, 5.612, 16.533], [6.627, 1.268, 16.659], [0.807, 0.754, 20.883], [6.373, 4.718, 14.621], [9.748, 5.784, 18.831], [0.654, 3.779, 12.488], [7.195, 6.081, 16.388], [2.253, 7.844, 16.125], [2.137, 3.684, 15.136], [10.214, 4.464, 10.592], [7.703, 4.777, 18.312], [6.346, 8.235, 16.422], [3.017, 0.782, 14.904], [6.337, 10.214, 15.305], [1.608, 7.659, 12.071], [9.83, 10.07, 14.788], [5.734, 5.823, 18.776], [10.056, 4.198, 14.977], [5.611, 3.432, 12.956]]}, "structure_after_r2SCAN": {"cell_angstrom": [10.5, 10.5, 30.0], "elements": "Si O Si O O O O O O Si O O O O Si Si O Si O Si O O O O Si O Si Si O O Si O O Si Si Si O O O Si O Si O O O Si Si Si Si O O O O O O O O O O O Si Si O O Si O O Si O O O O Hf O O O O O O O O O O O Hf Hf Hf O Hf O O O O O Hf Hf O O Hf O Hf O O O Hf O O O O Hf Hf O O Hf O O O O Hf Hf O O Hf Hf O O Hf O O Hf O O O Hf Hf O O O Hf O Hf O Hf O O O O O Th O Th O O O Sr O Th Th Th O O Th Sr O O O", "tags": "1110101011001010111000011000011000001001101011011110011011100010000111001111212221121112122211122121222212112221222121112112111221111221122122221111111111111111111111", "positions_angstrom": [[2.413, 0.123, 13.581], [10.378, 0.653, 10.436], [5.139, 7.492, 12.982], [9.895, 1.526, 6.425], [5.175, 3.281, 15.501], [2.95, 8.216, 5.703], [8.045, 4.847, 12.764], [3.954, 6.67, 9.128], [9.297, 6.381, 11.277], [9.551, 3.338, 15.823], [7.539, 0.433, 5.657], [5.524, 9.154, 5.628], [9.925, 9.303, 12.339], [8.316, 4.594, 8.069], [4.782, 10.016, 11.766], [4.426, 3.384, 8.951], [3.335, 2.592, 12.652], [7.236, 4.436, 9.302], [1.663, 2.422, 10.677], [0.412, 2.685, 6.968], [1.203, 8.597, 7.614], [1.874, 0.763, 8.593], [1.94, 2.366, 6.552], [7.021, 5.759, 10.228], [7.752, 6.001, 11.676], [10.326, 4.081, 6.403], [7.068, 9.426, 6.098], [8.041, 10.284, 8.698], [0.317, 2.795, 8.597], [5.118, 6.971, 14.534], [1.763, 2.531, 12.338], [9.375, 7.399, 7.649], [2.1, 6.208, 7.197], [9.219, 7.242, 6.031], [4.06, 9.236, 6.358], [2.875, 1.327, 7.403], [9.416, 1.811, 15.438], [3.12, 4.274, 8.623], [8.546, 5.795, 5.706], [1.218, 5.013, 14.83], [5.42, 9.087, 12.927], [1.636, 7.568, 6.425], [3.78, 7.138, 12.223], [5.764, 4.244, 8.598], [5.411, 0.997, 11.803], [4.82, 2.514, 11.973], [8.265, 1.59, 6.534], [3.912, 8.324, 9.394], [9.626, 9.731, 10.851], [4.559, 3.022, 10.476], [4.944, 9.186, 10.363], [0.289, 7.352, 5.498], [3.415, 0.221, 6.359], [7.916, 3.701, 15.981], [2.486, 8.541, 10.099], [9.588, 9.929, 8.362], [8.181, 3.504, 10.241], [3.218, 10.254, 12.185], [8.067, 9.973, 10.299], [7.849, 1.303, 8.112], [10.303, 8.498, 8.412], [2.657, 5.803, 8.672], [1.423, 5.823, 9.795], [7.112, 9.356, 7.73], [8.732, 4.411, 6.525], [4.313, 8.902, 7.909], [8.168, 8.371, 5.497], [0.899, 1.536, 9.582], [1.223, 1.172, 13.072], [10.353, 8.437, 10.039], [4.19, 2.051, 8.048], [7.878, 3.098, 6.032], [3.473, 2.482, 16.024], [8.179, 10.043, 16.865], [4.54, 6.181, 20.466], [10.121, 9.009, 19.076], [1.033, 4.543, 24.1], [4.423, 3.461, 20.262], [4.535, 4.544, 24.1], [1.034, 9.793, 24.1], [9.786, 2.134, 22.09], [4.424, 0.965, 20.286], [2.454, 9.076, 18.854], [8.034, 9.792, 24.099], [8.245, 10.0, 18.921], [4.48, 4.788, 18.801], [4.274, 10.278, 18.459], [4.536, 9.792, 24.1], [2.961, 7.509, 19.987], [6.285, 10.109, 22.28], [6.283, 2.136, 22.09], [9.786, 10.109, 22.279], [7.323, 8.175, 18.265], [4.708, 1.151, 16.965], [1.11, 5.028, 18.163], [2.784, 8.642, 23.671], [4.531, 7.352, 24.038], [4.744, 8.707, 19.841], [9.786, 3.392, 23.672], [6.442, 0.607, 18.642], [4.535, 5.977, 22.57], [8.037, 4.543, 24.1], [8.037, 7.35, 24.04], [4.536, 2.102, 24.047], [9.638, 7.363, 20.038], [2.784, 4.861, 22.282], [10.14, 3.727, 17.317], [2.87, 6.17, 18.48], [9.786, 4.856, 22.278], [6.285, 3.392, 23.673], [9.786, 8.641, 23.671], [8.088, 1.004, 20.494], [1.035, 7.35, 24.044], [4.536, 0.73, 22.574], [2.779, 7.388, 22.086], [4.635, 8.898, 17.024], [1.036, 2.102, 24.046], [3.002, 3.637, 17.858], [6.35, 7.503, 19.946], [0.92, 10.335, 18.26], [2.787, 2.14, 22.092], [6.052, 3.464, 18.275], [9.813, 2.317, 19.991], [2.785, 3.394, 23.675], [1.001, 3.562, 19.711], [7.985, 8.707, 20.512], [2.696, 2.296, 19.918], [6.286, 4.86, 22.282], [6.286, 7.385, 22.088], [6.305, 2.23, 19.911], [7.983, 6.119, 20.344], [9.733, 1.045, 18.474], [8.158, 3.397, 19.662], [8.036, 0.727, 22.573], [1.034, 5.979, 22.57], [2.57, 1.094, 18.264], [6.588, 6.854, 12.48], [8.035, 2.1, 24.042], [1.036, 0.729, 22.573], [1.071, 6.58, 20.41], [8.037, 5.976, 22.571], [9.788, 7.385, 22.088], [6.285, 8.642, 23.67], [2.786, 10.113, 22.283], [1.432, 6.208, 13.739], [0.907, 9.692, 16.494], [1.767, 9.16, 13.876], [1.362, 5.771, 16.299], [6.869, 1.447, 16.292], [1.07, 1.024, 20.453], [6.485, 4.856, 14.368], [9.919, 6.128, 18.429], [0.786, 3.789, 12.477], [7.449, 6.293, 15.958], [2.546, 7.962, 15.954], [2.237, 3.746, 14.978], [10.214, 4.435, 10.649], [7.906, 5.075, 17.972], [6.574, 8.406, 16.083], [3.111, 0.83, 14.831], [6.665, 10.383, 14.918], [1.591, 7.704, 11.974], [9.869, 10.162, 14.696], [5.923, 6.113, 18.354], [10.188, 4.41, 14.806], [5.774, 3.459, 12.793]]}, "run_times": ["melt and quench of 2 cells with the learned potential PET-MAD, 64 runs (166 atoms): 2,112 to 5,669 s each on 4 vCPUs (AMD EPYC, Intel Xeon).", "r²SCAN relaxation, 128 runs (166 atoms): 172 to 1,540 s each on 16 vCPUs (AMD EPYC, Intel Xeon).", "HSE06 single point, 4 runs (166 atoms): 456 to 964 s each on 16 vCPUs (AMD EPYC, Intel Xeon)."]}